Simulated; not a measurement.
{"material": "amorphous Al₀.₈B₀.₂O₁.₅ on AlGaAs₂", "family": "amorphous insulators on silicon, germanium and other cubic channels", "design": {"channel": "AlGaAs2", "host": "Al", "guest": "B", "share": 0.2, "nitrogen": 0}, "what": "one periodic stack of amorphous Al₀.₈B₀.₂O₁.₅ and AlGaAs₂(001), with two interfaces", "formula": "Al75Ga24As40B13O108", "method": "A stack is periodic, with two abrupt interfaces on AlGaAs₂(001), and has no native oxide, interlayer, hydrogen or fixed charge. Both of the channel's faces end in Al and Ga. The insulator has just enough extra anions to take the electrons of the faces' cut bonds. The channel is an unstrained, ordered cell of eight atoms, and not a random alloy. The insulator was melted and quenched between the faces by the learned potential PET-MAD, with every mass set to 25 u, under restraints that keep the channel whole, its back bonds free of anions, the anions apart and the film unpolarised. Then r²SCAN relaxed it for up to about eight steps at one k-point, with the channel's inner planes held, and lined up the two sides by the potentials at their atoms. The insulator's edges are medians over 6 cells of the glass alone, which PET-MAD quenched and r²SCAN relaxed. They are from PBE0 with 1/ε∞ of exact exchange, in one snapshot of PET-MAD's zero-point and 300 K vibrations. The channel's edges are HSE06's at r²SCAN's lattice, with the valence edge raised as spin–orbit coupling raises r²SCAN's. The code is our DFT code, but for the channel's lattice and spin–orbit shift and the glass's ε∞, which are VASP's.", "check_against_measurements": {"summary": "This method failed its check, against internal photoemission from one group on 12 channels and photoemission from seven groups on silicon. Between channels, a change in the insulator's conduction edge over the channel's valence edge was 0.68 eV off (root mean square), where 0.5 was allowed and predicting no change gives 0.70. A change of insulator was 0.69 eV off for electrons, against 0.64, and 0.87 for holes, against 0.92. Without silica, both were about twice as far off as predicting no change. Against internal photoemission, the conduction edges of insulators other than silica lay 0.5 eV too low on silicon, on average, and 0.5 eV too high on germanium. Barriers for holes were 0.7 eV too high on average, and Al₂O₃'s and HfO₂'s on silicon 0.9 to 2.3 eV too high. Nine of the alloy channels weren't compared, SiGe among them. The channel's gap, which the barrier for electrons subtracts, is unchecked, as are the density, the permittivity and the bonds.", "properties": {}}, "caveats": ["The potential feels no long-range field, and it sets where the ions near the interface end up, and so the interface's dipole. Melting eight pairs again in r²SCAN moved their mean barriers by up to 0.7 eV, and the standard errors leave that out.", "A stack has a gap if r²SCAN gives it over 0.3 eV at its one k-point. The others are averaged in, and the mean is unsound if they are the majority.", "By our own rule, a cell is partly crystallised if its cations' strongest Bragg peak is over half a perfect crystal's. Glassy ones have 0.15 to 0.4 of it, and some lie between.", "The hybrid's gaps of these glasses can miss those of real films by about 2 eV either way. Silica's is 9.9 eV against a measured 8.9 (Afanas'ev and Stesmans, 2000)."], "this_stack": {"electron_barrier_ev": 1.492, "hole_barrier_ev": 4.452, "r2scan_gap_at_one_k_point_ev": 2.022}, "mean_of_all_stacks": {"electron_barrier_ev": 1.812, "hole_barrier_ev": 4.135, "percent_with_a_gap": 100.0}, "partly_crystallised": false, "strongest_bragg_peak_of_the_cations": 0.168, "mean_atom_of_the_channel_faces": {"bonds_to_insulator_anions": 2.0, "bonds_to_insulator_cations": 0.312, "bonds_along_the_face": 0.0, "share_with_under_four_bonds": 0.125}, "largest_force_left_ev_angstrom": 0.047, "quench_ps": 13.8, "structure_from_learned_potential": {"lattice_angstrom": [[11.347, 0.0, 0.0], [0.0, 11.347, 0.0], [0.0, 0.0, 32.091]], "sites_fractional": [["Al", 0.0151, 0.0087, 0.4491], ["Ga", 0.2698, 0.2934, 0.4305], ["Al", 0.9983, 0.4601, 0.4538], ["Ga", 0.2781, 0.7833, 0.4356], ["Al", 0.4871, 0.9877, 0.4383], ["Ga", 0.7091, 0.1961, 0.4392], ["Al", 0.5074, 0.4709, 0.4559], ["Ga", 0.7032, 0.7067, 0.4462], ["As", 0.11, 0.3795, 0.3926], ["As", 0.3737, 0.1296, 0.3964], ["As", 0.1218, 0.8823, 0.3976], ["As", 0.3854, 0.6216, 0.4009], ["As", 0.6184, 0.3638, 0.4012], ["As", 0.8729, 0.1101, 0.4004], ["As", 0.6153, 0.8579, 0.3975], ["As", 0.8731, 0.6103, 0.4082], ["Al", 0.9913, 0.2418, 0.3537], ["Ga", 0.2466, 0.0019, 0.3531], ["Al", 0.9942, 0.7444, 0.3577], ["Ga", 0.2507, 0.5086, 0.3549], ["Al", 0.4994, 0.2501, 0.3526], ["Ga", 0.7464, 0.9893, 0.3553], ["Al", 0.4931, 0.7426, 0.3524], ["Ga", 0.7513, 0.4958, 0.3577], ["As", 0.1246, 0.125, 0.3094], ["As", 0.3754, 0.375, 0.3094], ["As", 0.1246, 0.625, 0.3094], ["As", 0.3754, 0.875, 0.3094], ["As", 0.6246, 0.125, 0.3094], ["As", 0.8754, 0.375, 0.3094], ["As", 0.6246, 0.625, 0.3094], ["As", 0.8754, 0.875, 0.3094], ["Al", 0.0, 0.0, 0.2652], ["Ga", 0.25, 0.25, 0.2652], ["Al", 0.0, 0.5, 0.2652], ["Ga", 0.25, 0.75, 0.2652], ["Al", 0.5, 0.0, 0.2652], ["Ga", 0.75, 0.25, 0.2652], ["Al", 0.5, 0.5, 0.2652], ["Ga", 0.75, 0.75, 0.2652], ["As", 0.1246, 0.375, 0.221], ["As", 0.3754, 0.125, 0.221], ["As", 0.1246, 0.875, 0.221], ["As", 0.3754, 0.625, 0.221], ["As", 0.6246, 0.375, 0.221], ["As", 0.8754, 0.125, 0.221], ["As", 0.6246, 0.875, 0.221], ["As", 0.8754, 0.625, 0.221], ["Al", 0.0, 0.25, 0.1768], ["Ga", 0.25, 0.0, 0.1768], ["Al", 0.0, 0.75, 0.1768], ["Ga", 0.25, 0.5, 0.1768], ["Al", 0.5, 0.25, 0.1768], ["Ga", 0.75, 0.0, 0.1768], ["Al", 0.5, 0.75, 0.1768], ["Ga", 0.75, 0.5, 0.1768], ["As", 0.1246, 0.125, 0.1326], ["As", 0.3754, 0.375, 0.1326], ["As", 0.1246, 0.625, 0.1326], ["As", 0.3754, 0.875, 0.1326], ["As", 0.6246, 0.125, 0.1326], ["As", 0.8754, 0.375, 0.1326], ["As", 0.6246, 0.625, 0.1326], ["As", 0.8754, 0.875, 0.1326], ["Al", 0.0001, 0.9973, 0.0898], ["Ga", 0.2565, 0.2496, 0.0902], ["Al", 0.9989, 0.5017, 0.0892], ["Ga", 0.2578, 0.7449, 0.0896], ["Al", 0.5096, 0.9927, 0.087], ["Ga", 0.7498, 0.2515, 0.0868], ["Al", 0.5015, 0.5001, 0.0871], ["Ga", 0.7458, 0.7568, 0.0873], ["As", 0.1305, 0.3778, 0.0492], ["As", 0.3952, 0.1304, 0.0457], ["As", 0.1281, 0.8654, 0.0484], ["As", 0.3899, 0.6391, 0.0424], ["As", 0.6205, 0.3739, 0.0397], ["As", 0.8808, 0.1247, 0.0472], ["As", 0.6337, 0.8789, 0.0367], ["As", 0.8757, 0.632, 0.0454], ["Al", 0.0276, 0.2315, 0.0068], ["Ga", 0.2261, 0.0322, 0.0199], ["Al", 0.9886, 0.7664, 0.0014], ["Ga", 0.2759, 0.4852, 0.0116], ["Al", 0.534, 0.218, 0.9919], ["Ga", 0.7784, 0.0078, 0.995], ["Al", 0.5178, 0.7492, 0.9884], ["Ga", 0.7316, 0.5289, 0.0037], ["O", 0.4151, 0.3117, 0.6806], ["Al", 0.4473, 0.6862, 0.8298], ["O", 0.298, 0.98, 0.7089], ["O", 0.9228, 0.3709, 0.4881], ["O", 0.4223, 0.3067, 0.8773], ["O", 0.7589, 0.4492, 0.5481], ["O", 0.242, 0.7448, 0.8274], ["O", 0.4886, 0.2839, 0.5965], ["Al", 0.1907, 0.0796, 0.5765], ["O", 0.2653, 0.17, 0.6114], ["O", 0.3491, 0.6644, 0.6122], ["O", 0.1506, 0.6696, 0.8956], ["O", 0.7077, 0.6893, 0.8842], ["Al", 0.9131, 0.8117, 0.8212], ["Al", 0.2481, 0.4392, 0.5017], ["O", 0.688, 0.3508, 0.6724], ["Al", 0.5632, 0.2798, 0.699], ["O", 0.0452, 0.3237, 0.6173], ["Al", 0.8121, 0.6508, 0.7202], ["Al", 0.299, 0.4023, 0.7079], ["Al", 0.6797, 0.558, 0.8416], ["O", 0.9565, 0.9257, 0.4866], ["O", 0.1306, 0.1284, 0.9937], ["Al", 0.9541, 0.5433, 0.8117], ["O", 0.8432, 0.8353, 0.5635], ["Al", 0.6283, 0.0989, 0.5159], ["Al", 0.0412, 0.2393, 0.671], ["Al", 0.3417, 0.5225, 0.5762], ["O", 0.5986, 0.497, 0.8872], ["Al", 0.7201, 0.145, 0.9225], ["Al", 0.4819, 0.4348, 0.8577], ["O", 0.9935, 0.4102, 0.7803], ["O", 0.3183, 0.574, 0.6983], ["O", 0.9421, 0.3383, 0.6985], ["O", 0.3754, 0.9076, 0.4634], ["O", 0.9627, 0.6789, 0.8355], ["O", 0.4454, 0.9855, 0.7616], ["B", 0.8142, 0.1996, 0.7825], ["Al", 0.6228, 0.9584, 0.6056], ["B", 0.5543, 0.9523, 0.7732], ["Al", 0.021, 0.7176, 0.6513], ["Al", 0.6415, 0.8047, 0.8513], ["O", 0.1268, 0.5223, 0.4759], ["B", 0.1554, 0.1599, 0.8151], ["O", 0.9892, 0.6865, 0.5198], ["O", 0.492, 0.5668, 0.5634], ["O", 0.9379, 0.7267, 0.6986], ["Al", 0.3183, 0.8718, 0.5154], ["O", 0.048, 0.8922, 0.8252], ["O", 0.1447, 0.2756, 0.8295], ["O", 0.9069, 0.6709, 0.6069], ["Al", 0.4359, 0.6428, 0.7273], ["O", 0.7322, 0.2113, 0.4972], ["Al", 0.2109, 0.0565, 0.8952], ["O", 0.2005, 0.0717, 0.8386], ["O", 0.9619, 0.8565, 0.6261], ["O", 0.8199, 0.0312, 0.936], ["O", 0.2228, 0.4303, 0.8971], ["Al", 0.4704, 0.3134, 0.5399], ["Al", 0.9364, 0.0259, 0.6404], ["B", 0.1317, 0.1997, 0.4981], ["O", 0.863, 0.2165, 0.566], ["O", 0.1716, 0.3445, 0.6815], ["O", 0.5189, 0.5307, 0.7471], ["O", 0.7791, 0.2858, 0.9072], ["O", 0.7318, 0.5187, 0.6297], ["O", 0.2903, 0.4303, 0.6192], ["O", 0.6975, 0.7385, 0.7036], ["O", 0.0636, 0.043, 0.9118], ["O", 0.5733, 0.4436, 0.8123], ["O", 0.3576, 0.4181, 0.4597], ["O", 0.0131, 0.8129, 0.907], ["O", 0.0783, 0.0705, 0.674], ["O", 0.3863, 0.7209, 0.7769], ["Al", 0.0102, 0.2134, 0.5811], ["Al", 0.9253, 0.8706, 0.7224], ["O", 0.1971, 0.294, 0.4849], ["O", 0.2206, 0.7643, 0.4906], ["Al", 0.1443, 0.3956, 0.7915], ["O", 0.3426, 0.4244, 0.9678], ["O", 0.6012, 0.6777, 0.8172], ["O", 0.5949, 0.0758, 0.4622], ["O", 0.8176, 0.481, 0.8408], ["B", 0.6027, 0.7942, 0.6868], ["O", 0.6681, 0.1937, 0.5753], ["O", 0.7842, 0.8786, 0.8417], ["Al", 0.75, 0.9519, 0.7918], ["O", 0.2252, 0.5639, 0.5419], ["O", 0.4972, 0.1602, 0.538], ["Al", 0.7919, 0.5698, 0.5839], ["Al", 0.9014, 0.8063, 0.51], ["O", 0.4435, 0.8262, 0.9513], ["Al", 0.1248, 0.3161, 0.8841], ["O", 0.1247, 0.5158, 0.8261], ["Al", 0.3258, 0.3277, 0.9261], ["O", 0.8365, 0.2312, 0.822], ["B", 0.5419, 0.1691, 0.5855], ["O", 0.4473, 0.2318, 0.948], ["O", 0.4784, 0.803, 0.8662], ["Al", 0.6982, 0.0032, 0.6971], ["B", 0.7731, 0.1466, 0.5859], ["O", 0.3795, 0.5579, 0.8514], ["O", 0.6188, 0.6353, 0.9722], ["O", 0.7989, 0.2831, 0.7505], ["O", 0.0975, 0.1214, 0.47], ["B", 0.5472, 0.4315, 0.7688], ["O", 0.3785, 0.0435, 0.9008], ["O", 0.6463, 0.9479, 0.7455], ["O", 0.1147, 0.1274, 0.777], ["Al", 0.6746, 0.5889, 0.9232], ["Al", 0.3562, 0.2825, 0.6268], ["O", 0.5553, 0.4012, 0.5064], ["O", 0.6508, 0.9683, 0.545], ["O", 0.8549, 0.8434, 0.7699], ["O", 0.2382, 0.8894, 0.8935], ["B", 0.9007, 0.7913, 0.5968], ["O", 0.6643, 0.1531, 0.6959], ["O", 0.6121, 0.117, 0.8872], ["O", 0.8499, 0.968, 0.6895], ["O", 0.8953, 0.1749, 0.6558], ["Al", 0.1421, 0.4315, 0.6361], ["B", 0.341, 0.955, 0.7455], ["Al", 0.8031, 0.2458, 0.6924], ["O", 0.5979, 0.8059, 0.5944], ["B", 0.7345, 0.4631, 0.6655], ["O", 0.2632, 0.8944, 0.7757], ["Al", 0.8793, 0.3775, 0.9355], ["O", 0.1161, 0.5861, 0.6448], ["O", 0.3389, 0.3863, 0.5433], ["O", 0.595, 0.9307, 0.8123], ["O", 0.1151, 0.1956, 0.5411], ["O", 0.1647, 0.7954, 0.6666], ["O", 0.5252, 0.0752, 0.6117], ["O", 0.7904, 0.5067, 0.7004], ["O", 0.2161, 0.2162, 0.9115], ["Al", 0.1572, 0.9461, 0.6908], ["Al", 0.1328, 0.8102, 0.8645], ["Al", 0.2213, 0.5567, 0.866], ["O", 0.6611, 0.1431, 0.9754], ["Al", 0.474, 0.1642, 0.8981], ["O", 0.4315, 0.7975, 0.5383], ["B", 0.07, 0.7151, 0.9244], ["O", 0.0383, 0.0692, 0.5975], ["Al", 0.1178, 0.9743, 0.7858], ["Al", 0.6853, 0.8119, 0.5442], ["O", 0.9767, 0.3644, 0.8894], ["B", 0.2904, 0.7846, 0.7925], ["Al", 0.1317, 0.6492, 0.5092], ["O", 0.7005, 0.654, 0.552], ["Al", 0.9583, 0.9531, 0.9312], ["O", 0.0582, 0.6795, 0.9638], ["O", 0.7511, 0.7926, 0.4926], ["Al", 0.3922, 0.8852, 0.9045], ["O", 0.2458, 0.9725, 0.5458], ["O", 0.2652, 0.3956, 0.7599], ["O", 0.808, 0.083, 0.7734], ["O", 0.0681, 0.9139, 0.7364], ["Al", 0.8852, 0.4212, 0.741], ["O", 0.7898, 0.5033, 0.9475], ["O", 0.4909, 0.7537, 0.6949], ["O", 0.6204, 0.9042, 0.6648], ["O", 0.7816, 0.0432, 0.6086], ["Al", 0.8446, 0.3348, 0.8588], ["Al", 0.2563, 0.6631, 0.6558], ["O", 0.6037, 0.5919, 0.4739], ["Al", 0.4715, 0.7191, 0.5809], ["O", 0.95, 0.325, 0.9766], ["Al", 0.6198, 0.5353, 0.5282], ["Al", 0.8148, 0.323, 0.5222], ["O", 0.5534, 0.325, 0.7508], ["O", 0.9188, 0.8893, 0.9812], ["O", 0.862, 0.5742, 0.7652]]}, "structure_after_r2scan": {"lattice_angstrom": [[11.347, 0.0, 0.0], [0.0, 11.347, 0.0], [0.0, 0.0, 32.091]], "sites_fractional": [["Al", 0.015, 0.0114, 0.4482], ["Ga", 0.2666, 0.2959, 0.4294], ["Al", 0.9946, 0.4641, 0.4527], ["Ga", 0.279, 0.7852, 0.4352], ["Al", 0.4863, 0.9909, 0.4365], ["Ga", 0.7089, 0.1999, 0.4384], ["Al", 0.5029, 0.4755, 0.4538], ["Ga", 0.7002, 0.7101, 0.4452], ["As", 0.1078, 0.3823, 0.392], ["As", 0.3702, 0.1323, 0.3963], ["As", 0.1205, 0.8809, 0.398], ["As", 0.3843, 0.6243, 0.4007], ["As", 0.6181, 0.365, 0.4009], ["As", 0.8728, 0.1138, 0.4003], ["As", 0.6162, 0.8605, 0.3968], ["As", 0.8702, 0.6129, 0.4081], ["Al", 0.9916, 0.2424, 0.3532], ["Ga", 0.2456, 0.001, 0.353], ["Al", 0.9939, 0.7439, 0.3574], ["Ga", 0.2509, 0.5087, 0.3546], ["Al", 0.4992, 0.25, 0.3525], ["Ga", 0.7476, 0.9915, 0.3549], ["Al", 0.494, 0.7439, 0.3521], ["Ga", 0.7507, 0.4961, 0.3572], ["As", 0.1246, 0.125, 0.3094], ["As", 0.3754, 0.375, 0.3094], ["As", 0.1246, 0.625, 0.3094], ["As", 0.3754, 0.875, 0.3094], ["As", 0.6246, 0.125, 0.3094], ["As", 0.8754, 0.375, 0.3094], ["As", 0.6246, 0.625, 0.3094], ["As", 0.8754, 0.875, 0.3094], ["Al", 0.0, 0.0, 0.2652], ["Ga", 0.25, 0.25, 0.2652], ["Al", 0.0, 0.5, 0.2652], ["Ga", 0.25, 0.75, 0.2652], ["Al", 0.5, 0.0, 0.2652], ["Ga", 0.75, 0.25, 0.2652], ["Al", 0.5, 0.5, 0.2652], ["Ga", 0.75, 0.75, 0.2652], ["As", 0.1246, 0.375, 0.221], ["As", 0.3754, 0.125, 0.221], ["As", 0.1246, 0.875, 0.221], ["As", 0.3754, 0.625, 0.221], ["As", 0.6246, 0.375, 0.221], ["As", 0.8754, 0.125, 0.221], ["As", 0.6246, 0.875, 0.221], ["As", 0.8754, 0.625, 0.221], ["Al", 0.0, 0.25, 0.1768], ["Ga", 0.25, 0.0, 0.1768], ["Al", 0.0, 0.75, 0.1768], ["Ga", 0.25, 0.5, 0.1768], ["Al", 0.5, 0.25, 0.1768], ["Ga", 0.75, 0.0, 0.1768], ["Al", 0.5, 0.75, 0.1768], ["Ga", 0.75, 0.5, 0.1768], ["As", 0.1246, 0.125, 0.1326], ["As", 0.3754, 0.375, 0.1326], ["As", 0.1246, 0.625, 0.1326], ["As", 0.3754, 0.875, 0.1326], ["As", 0.6246, 0.125, 0.1326], ["As", 0.8754, 0.375, 0.1326], ["As", 0.6246, 0.625, 0.1326], ["As", 0.8754, 0.875, 0.1326], ["Al", 0.9994, 0.9976, 0.0892], ["Ga", 0.2562, 0.2495, 0.09], ["Al", 0.9997, 0.5006, 0.0887], ["Ga", 0.2569, 0.7452, 0.0896], ["Al", 0.5091, 0.9928, 0.0867], ["Ga", 0.7494, 0.2516, 0.0866], ["Al", 0.5009, 0.5002, 0.0865], ["Ga", 0.7458, 0.7561, 0.087], ["As", 0.1305, 0.3758, 0.0478], ["As", 0.3935, 0.1296, 0.0449], ["As", 0.1268, 0.8643, 0.0472], ["As", 0.3886, 0.6395, 0.0413], ["As", 0.6188, 0.3722, 0.0384], ["As", 0.881, 0.1261, 0.0457], ["As", 0.6332, 0.8782, 0.0355], ["As", 0.8747, 0.6304, 0.0444], ["Al", 0.0298, 0.23, 0.0046], ["Ga", 0.2255, 0.0302, 0.0183], ["Al", 0.9868, 0.7661, 0.0005], ["Ga", 0.276, 0.4848, 0.0103], ["Al", 0.5296, 0.2158, 0.991], ["Ga", 0.7776, 0.0073, 0.994], ["Al", 0.5156, 0.7486, 0.9874], ["Ga", 0.7296, 0.5281, 0.0027], ["O", 0.4122, 0.3136, 0.6788], ["Al", 0.4435, 0.685, 0.8284], ["O", 0.2954, 0.9809, 0.7073], ["O", 0.9205, 0.3745, 0.4877], ["O", 0.4203, 0.3051, 0.876], ["O", 0.7547, 0.4541, 0.547], ["O", 0.2379, 0.7441, 0.8253], ["O", 0.4849, 0.2896, 0.5952], ["Al", 0.1921, 0.0759, 0.5756], ["O", 0.2632, 0.1714, 0.6097], ["O", 0.3451, 0.669, 0.61], ["O", 0.1446, 0.6678, 0.8934], ["O", 0.7051, 0.6867, 0.8821], ["Al", 0.909, 0.8118, 0.8199], ["Al", 0.2432, 0.4435, 0.5001], ["O", 0.6849, 0.3547, 0.6711], ["Al", 0.561, 0.2809, 0.697], ["O", 0.0452, 0.3235, 0.6148], ["Al", 0.81, 0.6523, 0.7182], ["Al", 0.2966, 0.4046, 0.706], ["Al", 0.6763, 0.5582, 0.8403], ["O", 0.9479, 0.9387, 0.4867], ["O", 0.1305, 0.1247, 0.9907], ["Al", 0.9502, 0.5415, 0.8096], ["O", 0.8347, 0.838, 0.5627], ["Al", 0.6261, 0.1015, 0.5139], ["Al", 0.0396, 0.2396, 0.669], ["Al", 0.3373, 0.5242, 0.5747], ["O", 0.5955, 0.4963, 0.8854], ["Al", 0.7169, 0.1444, 0.9215], ["Al", 0.4781, 0.4338, 0.8566], ["O", 0.994, 0.4128, 0.7768], ["O", 0.3148, 0.5766, 0.696], ["O", 0.9412, 0.3409, 0.6955], ["O", 0.3769, 0.9093, 0.4623], ["O", 0.9569, 0.6774, 0.8326], ["O", 0.4419, 0.9897, 0.7602], ["B", 0.8129, 0.2005, 0.7801], ["Al", 0.6205, 0.9626, 0.6046], ["B", 0.5501, 0.9539, 0.7716], ["Al", 0.0171, 0.7194, 0.6498], ["Al", 0.6377, 0.8029, 0.85], ["O", 0.1225, 0.5284, 0.4747], ["B", 0.1517, 0.1604, 0.8124], ["O", 0.9877, 0.6991, 0.518], ["O", 0.4876, 0.5661, 0.5624], ["O", 0.9362, 0.729, 0.6975], ["Al", 0.3267, 0.8697, 0.5147], ["O", 0.0449, 0.8899, 0.823], ["O", 0.1426, 0.2755, 0.8273], ["O", 0.8973, 0.6719, 0.6058], ["Al", 0.4333, 0.6434, 0.7256], ["O", 0.7299, 0.2147, 0.4967], ["Al", 0.2075, 0.0543, 0.8928], ["O", 0.1946, 0.0693, 0.8353], ["O", 0.9573, 0.8568, 0.6243], ["O", 0.817, 0.0306, 0.9341], ["O", 0.2191, 0.4274, 0.8951], ["Al", 0.4669, 0.3181, 0.5387], ["Al", 0.9332, 0.0269, 0.6384], ["B", 0.1344, 0.1982, 0.4961], ["O", 0.863, 0.2189, 0.5648], ["O", 0.1698, 0.3459, 0.6795], ["O", 0.5153, 0.529, 0.7443], ["O", 0.7766, 0.2846, 0.9053], ["O", 0.7121, 0.5252, 0.628], ["O", 0.2876, 0.4326, 0.6178], ["O", 0.6961, 0.7406, 0.7017], ["O", 0.0591, 0.0396, 0.9078], ["O", 0.5669, 0.4438, 0.8103], ["O", 0.3534, 0.4214, 0.4582], ["O", 0.008, 0.8113, 0.9045], ["O", 0.0757, 0.0726, 0.6725], ["O", 0.3832, 0.7202, 0.7751], ["Al", 0.0117, 0.2119, 0.5787], ["Al", 0.9233, 0.8727, 0.7214], ["O", 0.1901, 0.2989, 0.4837], ["O", 0.2251, 0.7652, 0.4907], ["Al", 0.143, 0.3968, 0.7897], ["O", 0.3387, 0.4241, 0.9655], ["O", 0.5976, 0.6771, 0.8154], ["O", 0.5939, 0.0794, 0.4604], ["O", 0.813, 0.4787, 0.8379], ["B", 0.6007, 0.7971, 0.6857], ["O", 0.6685, 0.2044, 0.5771], ["O", 0.7794, 0.878, 0.84], ["Al", 0.7453, 0.9522, 0.7905], ["O", 0.2202, 0.5665, 0.541], ["O", 0.4998, 0.1662, 0.5373], ["Al", 0.7801, 0.5744, 0.5832], ["Al", 0.895, 0.8162, 0.5092], ["O", 0.4432, 0.825, 0.9492], ["Al", 0.1208, 0.3138, 0.8823], ["O", 0.1217, 0.5157, 0.8244], ["Al", 0.3221, 0.3245, 0.9248], ["O", 0.8391, 0.232, 0.8193], ["B", 0.5429, 0.1761, 0.5852], ["O", 0.4417, 0.2268, 0.9468], ["O", 0.4747, 0.8021, 0.8642], ["Al", 0.6969, 0.0059, 0.696], ["B", 0.7721, 0.1517, 0.5855], ["O", 0.3754, 0.5571, 0.85], ["O", 0.6172, 0.6349, 0.9707], ["O", 0.7995, 0.2837, 0.7479], ["O", 0.1101, 0.1178, 0.4672], ["B", 0.5431, 0.4309, 0.7669], ["O", 0.3755, 0.0417, 0.8973], ["O", 0.6421, 0.9497, 0.7438], ["O", 0.1124, 0.1287, 0.774], ["Al", 0.6724, 0.5873, 0.9221], ["Al", 0.3529, 0.2844, 0.6254], ["O", 0.5506, 0.4044, 0.5043], ["O", 0.6459, 0.9732, 0.5441], ["O", 0.8508, 0.8451, 0.7684], ["O", 0.2355, 0.8875, 0.8914], ["B", 0.8928, 0.7924, 0.5955], ["O", 0.663, 0.1556, 0.6933], ["O", 0.6098, 0.1168, 0.8855], ["O", 0.8481, 0.9693, 0.688], ["O", 0.8936, 0.1765, 0.6536], ["Al", 0.1389, 0.4333, 0.6344], ["B", 0.3383, 0.9565, 0.7441], ["Al", 0.8016, 0.2487, 0.6899], ["O", 0.5936, 0.8105, 0.5943], ["B", 0.7278, 0.4679, 0.6632], ["O", 0.2615, 0.8944, 0.774], ["Al", 0.8776, 0.3762, 0.9337], ["O", 0.1125, 0.5886, 0.6425], ["O", 0.3341, 0.3885, 0.5415], ["O", 0.5908, 0.9298, 0.8105], ["O", 0.1167, 0.1879, 0.5388], ["O", 0.1607, 0.7982, 0.6648], ["O", 0.5249, 0.0811, 0.6109], ["O", 0.794, 0.5107, 0.6958], ["O", 0.2129, 0.2132, 0.9087], ["Al", 0.1542, 0.9483, 0.6894], ["Al", 0.1287, 0.8091, 0.8629], ["Al", 0.2173, 0.5546, 0.8649], ["O", 0.6577, 0.1432, 0.9738], ["Al", 0.4714, 0.1624, 0.8968], ["O", 0.4466, 0.7941, 0.5342], ["B", 0.0637, 0.7132, 0.9225], ["O", 0.0377, 0.0678, 0.5958], ["Al", 0.1169, 0.9756, 0.7851], ["Al", 0.6735, 0.8155, 0.5421], ["O", 0.9734, 0.3641, 0.8865], ["B", 0.2877, 0.7845, 0.7908], ["Al", 0.1286, 0.6547, 0.5084], ["O", 0.6907, 0.6582, 0.5504], ["Al", 0.9547, 0.9525, 0.9296], ["O", 0.052, 0.6783, 0.9618], ["O", 0.7454, 0.7985, 0.4914], ["Al", 0.3893, 0.8843, 0.903], ["O", 0.2558, 0.9665, 0.5476], ["O", 0.2637, 0.3971, 0.758], ["O", 0.8018, 0.0839, 0.7713], ["O", 0.0658, 0.9163, 0.7351], ["Al", 0.885, 0.4227, 0.738], ["O", 0.7873, 0.5009, 0.9458], ["O", 0.4894, 0.7552, 0.6938], ["O", 0.6182, 0.9071, 0.6639], ["O", 0.7805, 0.0456, 0.6068], ["Al", 0.8406, 0.3334, 0.857], ["Al", 0.2526, 0.6669, 0.6538], ["O", 0.601, 0.5944, 0.4721], ["Al", 0.4719, 0.7187, 0.5797], ["O", 0.9544, 0.3209, 0.9728], ["Al", 0.6145, 0.5377, 0.5261], ["Al", 0.8122, 0.3266, 0.5219], ["O", 0.5517, 0.3243, 0.7489], ["O", 0.9177, 0.8886, 0.9793], ["O", 0.8583, 0.5727, 0.7625]]}, "definitions": "The barrier for holes is the channel's valence edge less the insulator's, and that for electrons is the insulator's conduction edge less the channel's. By our own rule, the glass's valence edge passes over one filled level for every 20 anions, which in oxides usually puts it 0.2 to 0.7 eV under the highest, and with nitrogen can put it further. Its conduction edge passes over up to as many empty levels that are spread over fewer than ten atoms.", "run_times": ["r²SCAN and HSE06 on the channel's crystal in our DFT code (8 atoms): 41 s on 16 vCPUs (AMD EPYC).", "melt, quench and vibrations of the glass with PET-MAD, 6 runs (125 atoms): 2,218 to 2,417 s each on 4 vCPUs (AMD EPYC).", "r²SCAN relaxation of the glass in our DFT code, 6 runs (125 atoms): 104 to 280 s each on 16 vCPUs (AMD EPYC).", "levels of the glass in our DFT code, once with HSE06 and twice with dielectric-dependent PBE0, 6 runs (125 atoms): 142 to 406 s each on 16 vCPUs (AMD EPYC, Intel Xeon).", "melt and quench of the insulator on the channel with PET-MAD, 10 runs (260 atoms): 678 to 2,804 s each on 16 vCPUs (AMD EPYC, Intel Xeon).", "r²SCAN relaxation of the stack in our DFT code, 10 runs (260 atoms): 197 to 382 s each on 16 vCPUs (AMD EPYC, Intel Xeon)."]}